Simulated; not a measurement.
{"series": "TaCl2* + H* → TaCl* + HCl*, on the clean faces of conductors", "what_changes": "the face", "about": "These values are gathered from the members' own records, and the series may have further members that aren't given here. A pair of members is compared in the methods that have both. The methods disagree on it if two put it in opposite orders, each by more than any stated margin, and it's otherwise too close to tell if one is within that margin. Signs are counted likewise. A percentage is null where the mean size is within the margin. Agreement between methods doesn't show that they're right.", "quantities": [{"quantity": "the reaction's energy, in eV", "methods_and_checks": ["Plane-wave PAW DFT. rev-vdW-DF2 made the structures and vibrations, from starts that learned potentials proposed, and r²SCAN+rVV10, optB88-vdW and RPBE are single points on those structures. optB88-vdW is close kin to rev-vdW-DF2, so their agreement shows little, and RPBE has no dispersion, so it binds large fragments too weakly. A star marks what is adsorbed. Each fragment is alone in its cell on a clean face, where a film that grows is crowded and rough. Energies are electronic, with no zero-point energy unless they say so. Against 9 binding energies of H, O and small molecules on Ru, Rh and Ir, derived from measurements, the mean absolute error was 0.33 eV (29% of the mean size) in rev-vdW-DF2, 0.49 (43%) in r²SCAN+rVV10, 0.33 (29%) in optB88-vdW and 0.29 (25%) in RPBE. In rev-vdW-DF2, all of them were too strong. RPBE's error is mostly that of NH₃ and two alkanes, which it binds too weakly or not at all. In rev-vdW-DF2, 7 differences between them of over 0.2 eV (0.61 on average) were 25% off, and 100% had the right sign. So rev-vdW-DF2 missed our pass mark (0.2 eV and 25%, with differences under 50% off and 85% right in sign). Trends between faces are barely tested. No measured case had a halogen, a precursor or a large ligand, or was on Mo or a compound. In all 26 whole reactions that were checked against tabulated enthalpies (of metal halides, carbonyls and RuO₄), all four methods put the way from the gaseous precursor to the film too far uphill, by a mean 1.6 to 1.9 eV a molecule (47% to 57% of the mean size). Their spread doesn't show this error, and how it's shared among the steps is unknown."], "members": [{"member": "Al₃Ta(110)", "rev-vdW-DF2": 1.69, "r²SCAN+rVV10": 1.69, "optB88-vdW": 1.73, "RPBE": 1.39}, {"member": "TaSi₂(10-12)", "rev-vdW-DF2": 1.34, "r²SCAN+rVV10": 1.46, "optB88-vdW": 1.33, "RPBE": 0.98}]}, {"quantity": "the barrier, as the rise from the reactants to the highest of them, the top and the products, in eV"}]}